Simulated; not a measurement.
{"step": "Al(C2H5)* + H* → Al* + C2H6*", "face": "NiAl(100)", "about": "Part of a network of reactions for the thermal atomic layer deposition of NiAl on itself. The slab was cut from the crystal at rev-vdW-DF2's lattice (a = 2.881 Å), and is 8.6 Å thick, with its lowest 57% of atoms held and Al outermost. In rev-vdW-DF2 its surface energy is 26% above that of the lowest face that was tried, (110), at chemical potentials midway between those of the film's equilibria with its two neighbouring solids. In rev-vdW-DF2's tests of this slab with Cl, CO and an adatom, a finer k-mesh than the energies' moved an energy of adsorption by up to 0.02 eV (1.4%), a wider cell (where the site was the same) by 0.007 eV (0.4%), and more held layers by 0.03 eV (1.9%), where the percentages are of those energies' mean size.", "method": "Plane-wave PAW DFT in our DFT code. rev-vdW-DF2 made the structures and vibrations, from starts that learned potentials proposed, and r²SCAN+rVV10, optB88-vdW and RPBE are single points on those structures. optB88-vdW is close kin to rev-vdW-DF2, so their agreement shows little, and RPBE has no dispersion, so it binds large fragments too weakly. A star marks what is adsorbed. Each fragment is alone in its cell on a clean face, where a film that grows is crowded and rough. Energies are electronic, with no zero-point energy unless they say so. The slab is Al48Ni36, with its lowest 48 atoms held, in a cell of 1.00 nm² by 27.5 Å, with a dipole correction. Its k-mesh is 2×2 shifted for structures and 3×3 shifted for energies, which are extrapolated from a Gaussian smearing of 0.2 eV. Each energy had a search for lower electronic states. rev-vdW-DF2's also tested for a magnet, and the other methods have spin only where it found one. Wavenumbers are with the slab held still, so by the reduced mass the stretch of a bond to one of its atoms is too low, by up to about half where that atom is much the lighter. Reactants and products are each at their lowest found, and apart, from runs that aren't among those timed here. Atoms count as bonded within 1.22 times the sum of their covalent radii plus 0.1 Å, and hollows of different stacking aren't told apart.", "search": "The learned potential PET-MAD began 18 scans and 40 guesses with the bonds half made, and refined the lowest, which it also tried at 24 other places. Another learned potential climbed from 32 copies of the lowest tops. DFT tried 4 of the lowest paths, and a lower one may exist. Moves between sites and conformers are taken to be faster than the step. One calculator jumped between all these structures, which is the likely cause of any warning on its trajectory's energy.", "known_errors": ["Against 15 barriers of small molecules on Ru, Rh, Ir and NiAl, derived from measurements (three are those of functionals that match molecular beams, one of them RPBE), the mean absolute error was 0.41 eV (46% of the mean size) in rev-vdW-DF2, 0.50 (55%) in r²SCAN+rVV10, 0.35 (39%) in optB88-vdW and 0.16 (18%) in RPBE. On average rev-vdW-DF2 put the 7 from the gas 0.56 eV (77%) too low, the 5 splittings on the surface 0.29 eV (31%) too low and the 3 recombinations 0.28 eV (22%) too high. In rev-vdW-DF2, 29 differences between them of over 0.2 eV (0.87 on average) were 58% off, and 86% had the right sign. So rev-vdW-DF2 missed our pass mark (0.2 eV and 25%, with differences under 50% off and 85% right in sign). RPBE met it. Trends between faces are barely tested. No measured case had a halogen, a precursor or a large ligand, or was on Mo or a silicide.", "In all 26 whole reactions that were checked against tabulated enthalpies (of metal halides, carbonyls and RuO₄), all four methods put the way from the gaseous precursor to the film too far uphill, by a mean 1.6 to 1.9 eV a molecule (47% to 57% of the mean size). Their spread doesn't show this error, and how it's shared among the steps is unknown.", "A random 162 steps were searched again on PET-MAD alone, about three times as hard and from another seed. In rev-vdW-DF2 its top was over 0.1 eV lower (about 14% of a typical barrier) in 24, and that much higher in 11. Only 10 of the lower ones were converged saddles that lead to the products, and those were at most 0.5 eV lower.", "As a test of the program alone, VASP made r²SCAN+rVV10 single points on the same structures for 1099 steps of smaller fragments without spin. Its barriers differed from our DFT code's by a mean 0.004 eV (0.6% of their mean size), and by at most 0.03."], "outcome": "The top is a saddle that was converged on DFT's forces, with a negative curvature along its mode. DFT relaxations from its two sides gave the structures before and after it. Those could stop at 0.05 eV/Å, so either may be a shelf and no true minimum.", "top_above_the_reactants_eV": {"rev-vdW-DF2": 1.77, "r²SCAN+rVV10": 1.78, "optB88-vdW": 1.89, "RPBE": 1.88, "range": "0.12 eV, 7% of their mean size (0.12 eV without RPBE)"}, "reaction_energy_eV": {"rev-vdW-DF2": 0.34, "r²SCAN+rVV10": 0.37, "optB88-vdW": 0.41, "RPBE": 0.34, "range": "0.07 eV, 19% of their mean size (0.07 eV without RPBE)", "signs": "agree"}, "rates": {"about": "By transition-state theory, at kT/h over the highest in free energy of the top and the two sides, with no tunnelling, diffusion or count of equivalent paths. Where two fragments meet, a constant is per site, and is to be multiplied by both coverages. The adsorbate's atoms vibrate harmonically on a rigid slab, with imaginary modes and those under 50 cm⁻¹ raised to that, which understates the entropy of what is loosely bound.", "°C": [200, 300, 400], "forward": {"rev-vdW-DF2_zero_point_change_to_the_top_eV": -0.03, "rev-vdW-DF2_prefactor_over_the_top_at_300_°C_per_s": "5.5e+12", "log10_rate_constant_per_s": {"rev-vdW-DF2": [-5.8, -2.6, -0.3], "r²SCAN+rVV10": [-6.0, -2.7, -0.4], "optB88-vdW": [-7.2, -3.7, -1.2], "RPBE": [-7.0, -3.5, -1.1], "range": [1.4, 1.1, 0.9], "range_without_RPBE": [1.4, 1.1, 0.9]}}, "backward": {"rev-vdW-DF2_zero_point_change_to_the_top_eV": -0.15, "rev-vdW-DF2_prefactor_over_the_top_at_300_°C_per_s": "1.8e+11", "log10_rate_constant_per_s": {"rev-vdW-DF2": [-2.4, 0.0, 1.7], "r²SCAN+rVV10": [-2.3, 0.1, 1.8], "optB88-vdW": [-3.1, -0.5, 1.2], "RPBE": [-3.5, -0.9, 0.9], "range": [1.2, 1.0, 0.9], "range_without_RPBE": [0.8, 0.6, 0.6]}}}, "in_rev-vdW-DF2": {"apart": {"Al(C2H5)*": "Al to 4 Al", "H*": "H to 1 Al", "Al*": "Al to 4 Al", "C2H6*": "no bond to the slab"}, "along_the_path": {"before": {"eV_against_the_top_on_the_structures_mesh": -1.5, "parting_Al1–C2_Å": 1.99, "forming_C2–H9_Å": 2.87, "bonded": "Al to 4 Al; H to 1 Al"}, "top": {"eV_against_the_top_on_the_structures_mesh": 0.0, "parting_Al1–C2_Å": 2.21, "forming_C2–H9_Å": 1.52, "bonded": "Al to 4 Al"}, "after": {"eV_against_the_top_on_the_structures_mesh": -1.45, "parting_Al1–C2_Å": 4.64, "forming_C2–H9_Å": 1.1, "bonded": "Al to 4 Al"}}, "at_the_top": {"bonds_to_the_slab_Å": {"Al1–Al(s)": [2.63, 2.66, 2.67, 2.67]}, "own_bonds_Å": {"Al1–C2": 2.21, "C2–H3": 1.1, "C2–H4": 1.11, "C2–C5": 1.52, "C5–H6": 1.1, "C5–H7": 1.1, "C5–H8": 1.1, "Al1–H9": 1.71}, "bader_charge_e": -0.37, "bader_charges_e": {"Al1": 0.48, "C2": -0.41, "H3": 0.02, "H4": 0.01, "C5": 0.03, "H6": -0.01, "H7": -0.01, "H8": 0.0, "H9": -0.51}, "work_function_eV": {"clean": 4.22, "with_it": 3.81}, "largest_move_of_a_slab_atom_Å": 0.17, "wavenumbers_cm-1": "1377i 45 51 98 138 165 196 220 243 414 666 693 879 956 1018 1115 1193 1365 1379 1438 1441 1596 2890 2918 2969 2978 2998", "structure_Å": "Al1 0.00 0.00 1.77; C2 -1.23 -0.23 3.60; H3 -1.76 -1.18 3.80; H4 -0.28 -0.30 4.18; C5 -2.04 1.00 3.97; H6 -1.46 1.93 3.84; H7 -2.93 1.08 3.33; H8 -2.38 0.96 5.02; H9 -1.61 -0.43 2.15; Al(s) -0.43 1.94 0.06; Al(s) 1.96 0.36 0.00; Al(s) -2.01 -0.42 0.07; Al(s) 0.37 -1.99 0.06"}}, "run_times": ["a search for a fragment's poses with the learned potential PET-MAD (92 atoms): 707 s on 16 vCPUs (Intel Xeon).", "a search for a step's saddles with the learned potential PET-MAD (93 atoms): 1,635 s on 16 vCPUs (AMD EPYC).", "rev-vdW-DF2 search for a saddle and its ends in our DFT code, with the learned potential PET-MAD choosing the steps, 2 runs (93 atoms): 781 to 918 s each on 16 vCPUs (AMD EPYC, Intel Xeon).", "rev-vdW-DF2 relaxation of a slab in our DFT code (84 atoms): 53 s on 16 vCPUs (Intel Xeon).", "rev-vdW-DF2 single point on a slab in our DFT code, with a search for lower electronic states, 3 runs (84 to 93 atoms): 37 to 307 s each on 16 vCPUs (AMD EPYC, Intel Xeon).", "r²SCAN+rVV10 single point on a slab in our DFT code, with a search for lower electronic states, 2 runs (84 to 93 atoms): 130 to 209 s each on 16 vCPUs (AMD EPYC, Intel Xeon).", "optB88-vdW single point on a slab in our DFT code, with a search for lower electronic states, 2 runs (84 to 93 atoms): 73 to 105 s each on 16 vCPUs (Intel Xeon).", "RPBE single point on a slab in our DFT code, with a search for lower electronic states, 2 runs (84 to 93 atoms): 38 to 44 s each on 16 vCPUs (AMD EPYC, Intel Xeon).", "searches for saddles and their ends with a learned potential, and not DFT (93 atoms): 23 s on one shared H100.", "rev-vdW-DF2 force constants of an adsorbate by finite differences in our DFT code, 2 runs (93 atoms): 557 to 569 s each on 16 vCPUs (Intel Xeon)."]}